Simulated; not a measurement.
{"formula": "Cs2Pt3Se4", "space_group": "Fmmm", "property": "band gap", "method": {"name": "HSE06, without phonons or spin–orbit coupling, but for the values that name the coupling", "program": "dft", "known_error": "In our tests on nine compounds of Pd, Pt or Ir without moments, none an oxide, fluoride or chloride, HSE06 missed the measured gap by 0.3 eV on average, either way."}, "notes": ["HSE06's band edges were sought on its k-mesh, at points where the ground state's bands lie at or near their edges, and where its own levels pointed to a narrower gap. So a place that symmetry doesn't fix is usually taken from those bands, and is only rough.", "The change that spin–orbit coupling makes to the gap is from HSE06 made self-consistent with it.", "Coordinates of k are in the reciprocal axes of the conventional cell."], "values": {"band_gap_eV": 2.16, "gap_type": "indirect", "valence_top_at": "zone-boundary point k = (0, 1, 1)", "conduction_bottom_at": "near k = (0.42, 0.04, 1)", "least_direct_gap_eV": 2.31, "least_direct_gap_at": "zone-boundary point k = (0, 1, 1)", "band_gap_with_spin_orbit_eV": 2.14, "least_direct_gap_with_spin_orbit_eV": 2.29}, "structure": {"cell": {"a": 6.613, "b": 11.379, "c": 13.627}, "sites": [["Cs", "8i", 0, 0, 0.3525], ["Pt", "4a", 0, 0, 0], ["Pt", "8e", 0.25, 0.25, 0], ["Se", "16m", 0, 0.1674, 0.1157]], "relaxed_in": "r²SCAN+rVV10", "starting_structure": "a calculated one from the Materials Project"}, "ground_state": {"method": "r²SCAN+rVV10", "program": "dft", "energy_above_hull_meV_per_atom": 0, "band_gap_eV": 1.44, "band_gap_with_spin_orbit_eV": 1.42, "magnetic_order": "none"}, "run_times": {"this_property": ["HSE06 single point with band energies, 2 runs (9 atoms): 23 s (3×3×3 k-mesh, bands at 2 k-points) and 34 s (63 k-points, bands at 9 k-points) on 16 vCPUs (AMD EPYC).", "HSE06+SOC single point with band energies (9 atoms, 3×3×3 k-mesh, bands at 2 k-points): 1.8 min on 32 vCPUs (AMD EPYC).", "Together these used 73 vCPU-minutes."]}}